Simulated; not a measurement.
{"material": "amorphous Si₅₃C₃₀H₁₀N₇ at 2.502 g/cm³", "nominal_atomic_percent": {"C": 30.0, "H": 10.0, "N": 7.0, "Si": 53.0}, "how_its_cells_were_made": "Learned potentials (NEPs) cooled 6 melts of about 106 atoms (starting temperature 3300 to 3800 K) at 7.4 to 130 K/ps, at the stated density. Of several coolings of each, the amorphous one of lowest energy was annealed by the learned potential PET-MAD. The amorphous ones were 1 from NEP89 and 5 from the NEP fitted to PBEsol. VASP, in r²SCAN+rVV10 without spin, then relaxed each glass's atoms at 0 K. Springs hindered gas molecules from forming while it was hot. The density is an input. So fast a quench leaves far more dangling bonds than a real film has, and the composition may really crystallise or unmix.", "cell": "Number 1 of 6. One cell's values scatter about the glass's.", "atoms_in_the_cell": {"C": 32, "H": 11, "N": 7, "Si": 57}, "structure": {"method": "A learned potential's quench, last relaxed in r²SCAN+rVV10 by our DFT code.", "cubic_cell_side_angstrom": 11.16, "positions_angstrom": {"C": [[9.0, 7.91, 4.63], [4.17, 5.46, 9.94], [2.71, 4.56, 7.21], [10.43, 9.26, 2.04], [0.58, 2.91, 5.76], [7.6, 8.6, 1.62], [6.03, 8.2, 5.77], [7.71, 5.85, 6.49], [5.62, 3.24, 0.26], [5.54, 6.08, 1.47], [6.31, 7.21, 8.9], [7.99, 2.75, 2.29], [8.92, 10.85, 3.37], [8.57, 3.07, 10.39], [10.89, 6.04, 6.66], [9.41, 4.8, 4.22], [9.2, 8.47, 10.25], [8.73, 8.31, 7.54], [2.18, 8.75, 3.48], [9.45, 1.89, 4.91], [9.28, 3.56, 7.27], [4.11, 6.08, 4.23], [0.24, 4.0, 9.42], [10.73, 4.06, 1.35], [6.31, 3.99, 8.44], [8.93, 5.76, 9.23], [8.63, 0.17, 0.43], [4.43, 8.28, 0.17], [6.92, 3.26, 5.27], [8.8, 5.85, 1.24], [0.51, 6.61, 3.32], [7.09, 10.18, 9.22]], "H": [[10.61, 0.98, 7.43], [1.54, 6.49, 8.79], [2.68, 10.42, 0.73], [3.66, 7.92, 8.72], [3.32, 2.28, 5.85], [2.56, 7.04, 6.11], [0.26, 9.11, 8.37], [2.79, 0.22, 6.04], [3.95, 11.08, 2.76], [8.32, 0.88, 7.47], [9.98, 10.65, 5.83]], "N": [[5.74, 10.77, 0.87], [5.14, 8.69, 2.95], [4.82, 5.91, 7.03], [0.12, 6.53, 10.93], [6.84, 6.33, 3.59], [7.53, 10.57, 5.82], [6.23, 1.24, 9.74]], "Si": [[4.61, 7.31, 9.7], [7.88, 8.85, 5.94], [10.21, 2.14, 6.58], [8.87, 3.91, 0.95], [1.12, 5.29, 8.02], [2.23, 2.85, 6.73], [2.89, 4.85, 0.13], [3.48, 5.86, 6.01], [9.42, 1.35, 10.31], [8.37, 3.21, 4.11], [10.95, 7.31, 5.05], [5.52, 7.46, 4.16], [1.53, 7.52, 0.16], [2.93, 9.39, 10.81], [6.92, 0.01, 10.79], [8.86, 0.18, 5.07], [0.57, 4.85, 11.07], [4.72, 0.9, 1.44], [9.95, 9.23, 8.63], [6.0, 0.22, 6.21], [0.77, 8.21, 2.22], [9.57, 4.03, 9.06], [10.87, 10.62, 3.41], [3.81, 9.62, 3.59], [6.21, 6.86, 7.04], [0.09, 1.9, 4.12], [0.55, 2.16, 10.14], [9.57, 6.7, 10.74], [3.79, 2.62, 11.08], [5.44, 5.1, 3.07], [7.63, 8.46, 9.1], [5.76, 9.06, 1.36], [9.09, 9.47, 0.64], [8.67, 0.02, 8.62], [2.6, 6.85, 3.26], [2.58, 10.03, 6.69], [10.42, 4.44, 5.84], [7.28, 6.74, 1.81], [8.83, 9.01, 3.06], [6.05, 2.8, 2.13], [7.06, 5.56, 9.42], [3.3, 10.69, 8.87], [7.45, 3.99, 6.87], [8.21, 6.18, 4.73], [3.68, 6.77, 1.18], [5.68, 0.07, 8.53], [2.58, 1.73, 9.02], [1.04, 9.25, 4.95], [0.07, 2.3, 1.74], [5.67, 2.12, 4.76], [10.33, 5.39, 2.62], [9.18, 6.49, 7.5], [5.6, 5.05, 11.14], [4.66, 9.59, 5.78], [6.69, 2.86, 9.93], [8.95, 1.06, 2.05], [4.46, 4.73, 8.24]]}}, "density": {"method": "It's an input.", "g_per_cm3": 2.5}, "pressure": {"method": "The static pressure at that density, in r²SCAN+rVV10 by our DFT code.", "known_error": "It was within 1.5 GPa of VASP's in 19 films. It depends on the quench, and isn't a prediction of a deposited film's stress.", "gpa": -3.2}, "thermal_conductivity": {"method": "Calculated by the harmonic theory of Allen and Feldman, in r²SCAN+rVV10 without spin, by our plane-wave PAW DFT code. That relaxed the cell's atoms again at its volume, to 0.003 eV/Å, and found its force constants by perturbation theory, at 500 eV and the k-point (¼, ¼, ¼). They were interpolated to 4×4×4 wavevectors, with the long-ranged forces of the Born charges. A mode's diffusivity sums its couplings to the others by the heat flux, and we gave that sum's delta function a Gaussian's standard deviation of 1.6 meV, which is four spacings of the lower half of the modes. The modes have Bose–Einstein statistics, and the structure is frozen at every temperature. Anharmonicity, the long free paths of sound waves, any electrons' heat and a film's interfaces are left out.", "known_error": "It failed its check, and can read far too low. For 17 films of silicon nitride, silicon and carbon at room temperature, it gave a median 0.7 of the measured value, and 0.4 to 1.0 for eight in ten. It told them apart no better than one constant does. Hydrogenated silicon came out at a third of the measured value, and a bulk diamond-like carbon at under a tenth. Three carbon films read 0.8 to 1.5 at room temperature, and 0.4 to 0.9 at 100 K.", "cautions": ["Some of these results are doubtful; see the notes after them."], "at_300_k_w_per_m_k": 0.917, "along_x_y_and_z_at_300_k_w_per_m_k": [0.761, 0.925, 1.06], "by_temperature_w_per_m_k": {"100 K": 0.408, "150 K": 0.612, "200 K": 0.753, "250 K": 0.849, "300 K": 0.917, "400 K": 1.0, "500 K": 1.05, "600 K": 1.08}, "notes_on_the_results": {"cautions": ["In this cell, halving or doubling the Gaussian changes the value at 100 K by 18%."]}}, "dielectric_response": {"method": "Perturbation theory in r²SCAN+rVV10 by our DFT code, on a shifted 2×2×2 mesh, with the ions' part from the harmonic modes at Γ. One soft mode can dominate that part in a cell.", "known_error": "These weren't checked against measurements, and defect levels in a quenched cell's gap can inflate them. In 16 cells the electronic constant was a median 7% above that of a method in VASP, and the static one 11%.", "electronic_dielectric_constant": 9.4, "static_dielectric_constant": 13.8, "mean_born_charges_e": {"C": -2.78, "H": -0.72, "N": -3.12, "Si": 2.08}}, "run_times": ["r²SCAN+rVV10 relaxation, perturbation theory with a field and Allen–Feldman sums in our DFT code (107 atoms): 730 s on 16 vCPUs (AMD EPYC)."]}